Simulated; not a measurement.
{"series": "exchange with a surface group, as the face changes (reaction: Ge₂H₆(g) + Cl* → GeH₃* + GeH₃Cl(g); crystal: Ge; cover of the other sites: Cl; at a surface Ge atom)", "what_changes": "the face", "about": "These values are gathered from the members' own records, and the series may have further members that aren't given here. A pair of members is compared in the methods that have both. The methods disagree on it if two put it in opposite orders, each by more than any stated margin, and it's otherwise too close to tell if one is within that margin. Signs are counted likewise. A percentage is null where the mean size is within the margin. Agreement between methods doesn't show that they're right.", "quantities": [{"quantity": "the adsorption energy, in eV", "methods_and_checks": ["Plane-wave PAW DFT on slabs in the DFT code, with no zero-point terms. A learned potential proposed the structures, r²SCAN+rVV10 converged them, and any other method is a single point on those. This sort of step hasn't been checked against measurements. Where 17 of our saddles' energies from the gas were set against experiments, mostly for small molecules on silicon and metals, r²SCAN+rVV10 was off by 0.38 eV on average (70% of their mean size), and too low in 16. On the same structures the error was 0.30 eV (55%) in rev-vdW-DF2, 0.28 eV (51%) in RPBE. RPBE has no dispersion term, so can put a state that dispersion binds, as it does a large adsorbed molecule, far too high. The methods' agreement is therefore also counted without it."], "members": [{"member": "(001)-2×1", "note": "Its own record lists a doubt. Its path starts with one bond already parted, for which no saddle was located.", "r²SCAN+rVV10": -0.24, "HSE06-D3(BJ)": -0.32, "rev-vdW-DF2": -0.22, "RPBE": 0.15, "ωB97M-V": -0.28}, {"member": "(110)", "note": "Its own record lists a doubt. Its path starts with one bond already parted, for which no saddle was located.", "r²SCAN+rVV10": -0.3, "HSE06-D3(BJ)": -0.32, "rev-vdW-DF2": -0.36, "RPBE": 0.14}], "agreement": {"margin": 0.03, "all methods but RPBE": {"on_each_member's_sign": {"agree": 2, "disagree": 0}, "on_each_pair's_order": {"agree": 0, "disagree": 0, "too_close_to_tell": 1}}, "all methods": {"on_each_member's_sign": {"agree": 0, "disagree": 2}, "on_each_pair's_order": {"agree": 0, "disagree": 0, "too_close_to_tell": 1}}, "HSE06-D3(BJ) against r²SCAN+rVV10": {"on_each_member's_sign": {"agree": 2, "disagree": 0}, "on_each_pair's_order": {"agree": 0, "disagree": 0, "too_close_to_tell": 1}, "mean_difference": -0.05, "mean_absolute_difference_as_percent_of_the_mean_size": 18.5, "mean_absolute_difference_in_changes_between_members_as_percent_of_their_mean_size": 100.0}, "rev-vdW-DF2 against r²SCAN+rVV10": {"on_each_member's_sign": {"agree": 2, "disagree": 0}, "on_each_pair's_order": {"agree": 1, "disagree": 0}, "mean_difference": -0.02, "mean_absolute_difference_as_percent_of_the_mean_size": 14.8, "mean_absolute_difference_in_changes_between_members_as_percent_of_their_mean_size": 133.3}, "RPBE against r²SCAN+rVV10": {"on_each_member's_sign": {"agree": 0, "disagree": 2}, "on_each_pair's_order": {"agree": 0, "disagree": 0, "too_close_to_tell": 1}, "mean_difference": 0.415, "mean_absolute_difference_as_percent_of_the_mean_size": 153.7, "mean_absolute_difference_in_changes_between_members_as_percent_of_their_mean_size": 83.3}}}, {"quantity": "the reaction energy, in eV", "methods_and_checks": ["Plane-wave PAW DFT on slabs in the DFT code, with no zero-point terms. A learned potential proposed the structures, r²SCAN+rVV10 converged them, and any other method is a single point on those. This sort of step hasn't been checked against measurements. Where 17 of our saddles' energies from the gas were set against experiments, mostly for small molecules on silicon and metals, r²SCAN+rVV10 was off by 0.38 eV on average (70% of their mean size), and too low in 16. On the same structures the error was 0.30 eV (55%) in rev-vdW-DF2, 0.28 eV (51%) in RPBE. RPBE has no dispersion term, so can put a state that dispersion binds, as it does a large adsorbed molecule, far too high. The methods' agreement is therefore also counted without it."], "members": [{"member": "(001)-2×1", "note": "Its own record lists a doubt.", "r²SCAN+rVV10": -0.35, "HSE06-D3(BJ)": -0.44, "rev-vdW-DF2": -0.35, "RPBE": -0.19, "ωB97M-V": -0.45}, {"member": "(110)", "note": "Its own record lists a doubt.", "r²SCAN+rVV10": -0.44, "HSE06-D3(BJ)": -0.44, "rev-vdW-DF2": -0.56, "RPBE": -0.27}, {"member": "(111)", "r²SCAN+rVV10": -0.37, "HSE06-D3(BJ)": -0.47, "rev-vdW-DF2": -0.38, "RPBE": -0.18}], "agreement": {"margin": 0.03, "all methods but RPBE": {"on_each_member's_sign": {"agree": 3, "disagree": 0}, "on_each_pair's_order": {"agree": 0, "disagree": 0, "too_close_to_tell": 3}}, "all methods": {"on_each_member's_sign": {"agree": 3, "disagree": 0}, "on_each_pair's_order": {"agree": 0, "disagree": 0, "too_close_to_tell": 3}}, "HSE06-D3(BJ) against r²SCAN+rVV10": {"on_each_member's_sign": {"agree": 3, "disagree": 0}, "on_each_pair's_order": {"agree": 0, "disagree": 0, "too_close_to_tell": 3}, "mean_difference": -0.0633, "mean_absolute_difference_as_percent_of_the_mean_size": 16.4, "mean_absolute_difference_in_changes_between_members_as_percent_of_their_mean_size": 111.1}, "rev-vdW-DF2 against r²SCAN+rVV10": {"on_each_member's_sign": {"agree": 3, "disagree": 0}, "on_each_pair's_order": {"agree": 2, "disagree": 0, "too_close_to_tell": 1}, "mean_difference": -0.0433, "mean_absolute_difference_as_percent_of_the_mean_size": 11.2, "mean_absolute_difference_in_changes_between_members_as_percent_of_their_mean_size": 133.3}, "RPBE against r²SCAN+rVV10": {"on_each_member's_sign": {"agree": 3, "disagree": 0}, "on_each_pair's_order": {"agree": 2, "disagree": 0, "too_close_to_tell": 1}, "mean_difference": 0.173, "mean_absolute_difference_as_percent_of_the_mean_size": 44.8, "mean_absolute_difference_in_changes_between_members_as_percent_of_their_mean_size": 33.3}}}]}